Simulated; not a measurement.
{"formula": "Y3Pd4", "space_group": "R-3", "property": "surface energy and work function", "of": {"face": "(1 1 -2 0)", "termination": "half a plane of Pd, with Y at 0.85 Å beneath it as cut"}, "method": {"name": "r²SCAN on a slab", "program": "dft", "known_error": "In our r²SCAN tests, work functions were 0.2 eV too low on average and up to 0.7 (37 faces of 16 crystals), and five elements' mean surface energies within 21% of measurement; compounds' are untested."}, "notes": ["The surface stress is rough: in our test on one face of a metal, it went from 0.8 to 1.9 N/m with the mesh and the thickness.", "The cut leaves half of one plane on each side, and a face that ends in a whole plane can have very different values.", "The cut breaks 27.5 Y–Pd (2.89 to 3.33 Å), 9.2 Pd–Pd (2.91 to 3.52 Å) and 2.3 Y–Y (3.47 Å) bonds per nm², for the two new faces together.", "The slab is bare and stoichiometric. A learned potential (PET-OMat) chose its cut and starting positions, from which r²SCAN relaxed it. A reconstruction may have been missed, and no other thickness was tried."], "structure": {"cell": {"a": 13.205, "c": 5.725}, "sites": [["Y", "18f", 0.0406, 0.21, 0.2368], ["Pd", "3a", 0, 0, 0], ["Pd", "3b", 0, 0, 0.5], ["Pd", "18f", 0.0523, 0.2707, 0.7216]], "relaxed_in": "r²SCAN", "starting_structure": "a calculated one from the Materials Project", "slab": {"atoms": 56, "thickness_A": 13.2, "surface_cell": {"a": 5.72, "b": 15.37, "gamma": 97.1}}}, "values": {"surface_energy_J_per_m2": 1.29, "work_function_eV": 3.55, "tensile_surface_stress_averaged_over_directions_N_per_m": 1.0, "outer_atoms_move_out_from_slab_middle_A": {"Pd": {"least": -0.37, "greatest": -0.18}}}, "ground_state": {"method": "r²SCAN", "program": "dft", "energy_above_hull_meV_per_atom": 0, "magnetic_order": "none"}, "notes_on_the_results": {"notes": ["Another cut of this face gives 1.29 J/m²."]}, "run_times": {"this_property": ["The learned potential PET-OMat, first guess at the structure, which DFT may not use (14 atoms): 10 s on 4 vCPUs (AMD EPYC).", "The learned potential PET-OMat, screening and relaxations of candidate slabs, 3 runs (at most 112 atoms): from 60 s (1 face) to 5.2 min (13 faces) on 16 vCPUs (AMD EPYC), summing to 7.2 min.", "r²SCAN relaxation in a fixed cell, 6 runs (cell with vacuum): from 83 s (28 atoms, 35 k-points, 7 steps) to 4.1 min (84 atoms, 15 k-points, 6 steps) on 16 vCPUs (AMD EPYC), summing to 15 min.", "r²SCAN single point, 11 runs: from 47 s (14 atoms, 700 k-points) to 3.0 min (84 atoms, 28 k-points, cell with vacuum) on 16 vCPUs (AMD EPYC), summing to 19 min.", "Together these used 11 vCPU-hours.", "These runs were for 6 cuts of its faces together."]}}